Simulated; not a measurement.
{"formula": "Fe2Ni9Sb", "space_group": "P4/mmm", "property": "altermagnetism and spin splitting", "method": {"name": "r²SCAN", "program": "dft", "known_error": "Its classing of a given order agreed with a second analysis for all 137 antiferromagnets in our tests, so it is as sure as the calculated order and structure."}, "notes": ["These values belong to the calculated collinear order, which may well not be the real one, and another order would have others.", "The values leave out spin–orbit coupling.", "The remaining notes are on the crystal's structure and ground state.", "r²SCAN puts the magnetic metals Cr, Fe and Co too low in energy beside many of their compounds, so one that has been made can seem unstable, most of all where that element is among its competing phases.", "r²SCAN can give a metal moments that are too large, or that the real one lacks, and can choose the wrong order."], "caution": "The crystal's structure or ground state is in some doubt; see the notes after the results.", "structure": {"cell": {"a": 3.587, "c": 10.686}, "sites": [["Fe", "2g", 0, 0, 0.3405], ["Ni", "1c", 0.5, 0.5, 0], ["Ni", "2e", 0, 0.5, 0.5], ["Ni", "2h", 0.5, 0.5, 0.3387], ["Ni", "4i", 0, 0.5, 0.1803], ["Sb", "1a", 0, 0, 0]], "relaxed_in": "r²SCAN", "starting_structure": "a calculated one from the Alexandria database"}, "values": {"is_altermagnet": false, "largest_spin_moment_within_a_sphere_μB": 3.23}, "ground_state": {"method": "r²SCAN", "program": "dft", "energy_above_hull_meV_per_atom": 27, "magnetic_order": "antiferromagnetic", "kind_of_order_is_decided_in_this_method": false}, "notes_on_the_results": {"notes": ["In the calculated order, spins are parallel out to 3.59 Å, and opposed in all of the Ni4–Ni4 pairs at 3.85 Å and in none of the Ni2–Ni4 pairs at 4.25 Å. An element's sites are numbered as they come in the structure. The real crystal's pattern can be another.", "It isn't an altermagnet, since a translation takes one spin's atoms to the other's, which makes the two spins' bands the same at every k-point. None of the orders that were searched is one.", "The remaining notes are on the crystal's structure and ground state.", "The magnetic order is undecided, since the lowest states are too close to rank with confidence."]}}